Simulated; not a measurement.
{"formula": "ZrNb2Ge", "space_group": "Cmcm", "property": "relaxed structure and formation energy", "method": {"name": "r²SCAN", "program": "dft", "known_error": "On alloys and other crystals with few anions or none in our tests, it missed measured formation enthalpies by 0.05 eV per atom and volumes by 1.5% on average. Its competing phases and elements may have used any of our builds. Put on one zero, their energies agreed within 0.13 meV per atom in nine of ten, but about one magnetic run in fifty ended in another state."}, "notes": ["A learned potential took the relaxation's first steps, and DFT finished it. No distortion of lower symmetry was looked for, except any that an order of spins or orbitals brings, so the crystal may be unstable against one.", "The hull is built from a list of measured and predicted phases of these elements, in the same method. Most of those were relaxed by a learned potential and then loosely by DFT, which in a few left the potential's cell as it was.", "In our tests the cohesive energies of 22 transition metals missed by 0.4 eV per atom on average, and a compound carries its elements' errors in proportion.", "The states at the Fermi level are averaged over about 0.1 eV.", "A label such as Nb1 counts that element's sites, in the structure's order.", "The formation energy is relative to ω-Zr (lower in r²SCAN than its usual form), bcc Nb and diamond Ge.", "Our list of phases has no other structure of this formula, so none was compared."], "values": {"formation_energy_eV_per_atom": -0.555, "energy_above_hull_meV_per_atom": 28, "cohesive_energy_eV_per_atom": 6.16, "band_gap_eV": 0.0, "states_at_fermi_level_per_eV_per_atom": 0.53, "unenhanced_sommerfeld_coefficient_mJ_per_K2_per_mol_of_atoms": 1.25, "density_g_per_cm3": 7.83, "volume_Å3_per_atom": 18.54, "magnetic_order": "none", "dimensions_of_bonding": 3, "is_polar": false, "nearest_neighbours_Å": {"Nb–Nb": 2.73, "Nb–Ge": 2.76, "Zr–Ge": 2.81}, "neighbours": {"Zr": "5 Ge (4 at 2.81 and 1 at 2.83 Å), 4 Nb (2 at 3.19 and 2 at 3.40 Å) and 6 Zr (4 at 3.49 and 2 at 3.66 Å)", "Nb1": "8 Nb (4 at 2.73, 2 at 3.08 and 2 at 3.29 Å), 2 Ge at 2.82 Å and 2 Zr at 3.19 Å", "Nb2": "8 Nb (4 at 2.73, 2 at 3.08 and 2 at 3.11 Å), 2 Ge at 2.76 Å and 2 Zr at 3.40 Å", "Ge": "4 Nb (2 at 2.76 and 2 at 2.82 Å) and 5 Zr (4 at 2.81 and 1 at 2.83 Å)"}, "shortest_distances_of_other_pairs_Å": {"Ge–Ge": 3.66}, "lowest_mixture_of_other_formulas": [{"formula": "ZrNbGe", "space_group": "I4/mmm", "share_of_atoms": 0.75, "formation_energy_eV_per_atom": -0.777, "structure_is_by_analogy": true}, {"formula": "Nb", "share_of_atoms": 0.25}], "energy_above_that_mixture_meV_per_atom": 28}, "structure": {"cell": {"a": 3.661, "b": 19.991, "c": 4.054}, "sites": [["Zr", "4c", 0, 0.1958, 0.25], ["Nb", "4c", 0, 0.5649, 0.25], ["Nb", "4c", 0, 0.9409, 0.25], ["Ge", "4c", 0, 0.3373, 0.25]], "relaxed_in": "r²SCAN", "before_relaxation": {"source": "a calculated one from the Alexandria database", "space_group": "Cmcm", "cell": {"a": 3.667, "b": 20.004, "c": 4.101}, "sites": [["Zr", "4c", 0, 0.1954, 0.25], ["Nb", "4c", 0, 0.5655, 0.25], ["Nb", "4c", 0, 0.9417, 0.25], ["Ge", "4c", 0, 0.3369, 0.25]]}}, "notes_on_the_results": {"notes": ["No lower state came from starting with parallel or opposed spins."]}, "run_times": {"relaxation_and_ground_state": ["The learned potential PET-MAD, first guess at the structure, which DFT may not use (8 atoms): 10 s on 4 vCPUs (AMD EPYC).", "r²SCAN single point, 7 runs (8 atoms): from 10 s (240 k-points, light settings) to 30 s (240 k-points, spin-polarised, light settings) on 4 vCPUs (AMD EPYC), summing to 2.1 min.", "r²SCAN single point, 4 runs (16 atoms, 120 k-points, spin-polarised, light settings): 13 to 21 s each on 16 vCPUs (AMD EPYC), summing to 68 s.", "r²SCAN relaxation, 2 runs (8 atoms): 11 s (240 k-points, 7 steps) and 18 s (640 k-points, 6 steps) on 16 vCPUs (AMD EPYC).", "r²SCAN single point with band energies (8 atoms, 384 k-points, bands at 270 k-points): 12 s on 16 vCPUs (AMD EPYC).", "Together these used 38 vCPU-minutes."]}}